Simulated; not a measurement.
{"series": "Crystals of Ir with 1 ligand bound by 4 C, 1 ligand bound by 5 C", "what_changes": "the ligands, or the crystal's form", "about": "These values are gathered from the members' own records, and the series may have further members that aren't given here. A pair of members is compared in the methods that have both. The methods disagree on it if two put it in opposite orders, each by more than any stated margin, and it's otherwise too close to tell if one is within that margin. Signs are counted likewise. A percentage is null where the mean size is within the margin. Agreement between methods doesn't show that they're right.", "quantities": [{"quantity": "the static energy of sublimation, in kJ/mol", "methods_and_checks": ["Plane-wave PAW DFT in VASP 6.6.1, at 520 eV, without spin–orbit coupling. rev-vdW-DF2 relaxed the crystal, with its cell and in its starting symmetry unless a mode at Γ proved clearly unstable, and the free molecule. r²SCAN-D4, r²SCAN+rVV10 and, in all but the dearest crystals, PBE0-D4 are single points on those structures. The compound is taken to stay this crystal and to evaporate whole: melting, other crystal forms, the loss of a ligand and decomposition weren't calculated, so a value doesn't show that it can be sublimed. In a check against measurements, rev-vdW-DF2 met our marks for enthalpies and temperatures, but missed our mark for changes between like compounds. They're mostly halides, carbonyls, cyclopentadienyls and β-diketonates, with no amide or alkoxide. Some vibrations, single points and gases' shapes were redone after its first scores. On 69 measured crystals the enthalpy's mean error was 13% in rev-vdW-DF2, 13% in r²SCAN-D4, 19% in r²SCAN+rVV10 and 11% in PBE0-D4, with biases of +8%, +3%, +17% and +3%. Part of that is the measurements', as two of one compound differ by 13% on average, in the 39 that have several. In rev-vdW-DF2 the change between 92 like pairs was off by 14 kJ/mol (81% of its mean size), with the right sign in 40 of the 53 changes of 10 kJ/mol or more. On 29, the kelvins at which a measured pressure is reached were off by 8%, 12%, 8% and 12%, in that order of methods, and the pressures by a mean 1.0, 1.6, 1.0 and 1.7 powers of ten. For the 16 metal-organics, hypothetical packings included, log10 of the calculated pressure over the measured one averaged +1.2, +1.9, +0.1 and +2.4, and 9 M(acac)3's entropies of sublimation were 12 to 20% too high, which r²SCAN+rVV10's high enthalpies offset. Hypothetical packings were off by 24% in 25 enthalpies and 15% in 6 temperatures, in rev-vdW-DF2. The worst temperature, ZrBr4's, was off by -44%."], "members": [{"member": "Ir(C6H10)(C5H5) (C6H10 is C=C(C)C(=C)C; C5H5 is c1cc[cH-]c1) in P2_1/c, hypothetical, packed as its analogue in COD 4348384", "rev-vdW-DF2": 92.5, "r²SCAN-D4": 86.5, "r²SCAN+rVV10": 96.8, "PBE0-D4": 87.1}, {"member": "Ir(C6H10)(C5H5) (C6H10 is C=CCCC=C; C5H5 is c1cc[cH-]c1) in Pc, hypothetical, packed as its analogue in COD 4066896", "rev-vdW-DF2": 91.1, "r²SCAN-D4": 84.9, "r²SCAN+rVV10": 95.1, "PBE0-D4": 85.4}, {"member": "Ir(nbd)(C5H5) (nbd is C1=CC2C=CC1C2; C5H5 is c1cc[cH-]c1) in C2/c, hypothetical, packed as its analogue in COD 4348385", "rev-vdW-DF2": 96.1, "r²SCAN-D4": 89.9, "r²SCAN+rVV10": 101.1, "PBE0-D4": 91.1}, {"member": "Ir(C6H8)(C5H4Me) (C6H8 is C1=CCCC=C1; C5H4Me is Cc1cc[cH-]c1) in P2_1/c, COD 7212915", "rev-vdW-DF2": 101.9, "r²SCAN-D4": 95.9, "r²SCAN+rVV10": 108.3, "PBE0-D4": 94.5}, {"member": "Ir(C8H8)(C5H5) (C8H8 is C1=CC=CC=CC=C1; C5H5 is c1cc[cH-]c1) in P2_1/c, hypothetical, packed as its analogue in COD 2007533", "rev-vdW-DF2": 101.1, "r²SCAN-D4": 96.3, "r²SCAN+rVV10": 106.4, "PBE0-D4": 98.3}, {"member": "Ir(cod)(C5H5) (cod is C1CC=CCCC=C1; C5H5 is c1cc[cH-]c1) in P2_1/c, hypothetical, packed as its analogue in COD 4348386", "rev-vdW-DF2": 105.6, "r²SCAN-D4": 98.1, "r²SCAN+rVV10": 111.0, "PBE0-D4": 97.0}, {"member": "Ir(C5Me5)(C6H6) (C5Me5 is Cc1c(C)c(C)[c-](C)c1C; C6H6 is c1ccccc1) in P-1, COD 7108104", "rev-vdW-DF2": 100.2, "r²SCAN-D4": 92.3, "r²SCAN+rVV10": 105.4, "PBE0-D4": 89.6}, {"member": "Ir(C5Me5)(cod) (C5Me5 is Cc1c(C)c(C)[c-](C)c1C; cod is C1CC=CCCC=C1) in P2_1/c, hypothetical, packed as its analogue in COD 7107159", "note": "Free Ir(C5Me5)(cod) has 1 mode under 15 cm⁻¹ in size. Unless it's only a group's turning, such a mode swings too far in the harmonic model, and each may overstate the pressure two to four times.", "rev-vdW-DF2": 112.6, "r²SCAN-D4": 102.6, "r²SCAN+rVV10": 117.8, "PBE0-D4": 98.2}, {"member": "Ir(C10H16)(C5Me5) (C10H16 is CC1=C(C)C(C)C(C)=C1C; C5Me5 is Cc1c(C)c(C)[c-](C)c1C) in Pbca, hypothetical, packed as its analogue in COD 4100992", "rev-vdW-DF2": 107.0, "r²SCAN-D4": 94.9, "r²SCAN+rVV10": 110.2, "PBE0-D4": 92.0}, {"member": "Ir(C13H19)(cod) (C13H19 is C=C(C)[CH-]C1=CCC2CC1C2(C)C; cod is C1CC=CCCC=C1) in P2_1, COD 4080021", "rev-vdW-DF2": 125.7, "r²SCAN-D4": 111.2, "r²SCAN+rVV10": 129.5, "PBE0-D4": 107.1}, {"member": "Ir(C12H15Si)(cod) (C12H15Si is C[Si](C)(C)[c-]1ccc2ccccc21; cod is C1CC=CCCC=C1) in Pbca, hypothetical, packed as its analogue in COD 4333988", "rev-vdW-DF2": 129.5, "r²SCAN-D4": 117.5, "r²SCAN+rVV10": 132.8, "PBE0-D4": 116.5}, {"member": "Ir(C15H27Si)(C6H10) (C15H27Si is Cc1c(C)c([Si](C)(C)C(C)(C)C)[c-](C)c1C; C6H10 is C=C(C)C(=C)C) in P-1, hypothetical, packed as its analogue in COD 4066349", "rev-vdW-DF2": 126.8, "r²SCAN-D4": 113.9, "r²SCAN+rVV10": 132.1, "PBE0-D4": 107.8}, {"member": "Ir(C15H23Si2)(cod) (C15H23Si2 is C[Si](C)(C)c1cc([Si](C)(C)C)[c-]2ccccc12; cod is C1CC=CCCC=C1) in P2_1/c, hypothetical, packed as its analogue in COD 4064487", "rev-vdW-DF2": 138.4, "r²SCAN-D4": 123.5, "r²SCAN+rVV10": 141.7, "PBE0-D4": 121.1}], "agreement": {"margin": 2.0, "all methods": {"on_each_member's_sign": {"agree": 13, "disagree": 0}, "on_each_pair's_order": {"agree": 64, "disagree": 2, "too_close_to_tell": 12}}, "r²SCAN-D4 against rev-vdW-DF2": {"on_each_member's_sign": {"agree": 13, "disagree": 0}, "on_each_pair's_order": {"agree": 69, "disagree": 0, "too_close_to_tell": 9}, "mean_difference": -9.31, "mean_absolute_difference_as_percent_of_the_mean_size": 8.5, "mean_absolute_difference_in_changes_between_members_as_percent_of_their_mean_size": 23.3}, "r²SCAN+rVV10 against rev-vdW-DF2": {"on_each_member's_sign": {"agree": 13, "disagree": 0}, "on_each_pair's_order": {"agree": 70, "disagree": 0, "too_close_to_tell": 8}, "mean_difference": 4.59, "mean_absolute_difference_as_percent_of_the_mean_size": 4.2, "mean_absolute_difference_in_changes_between_members_as_percent_of_their_mean_size": 6.5}, "PBE0-D4 against rev-vdW-DF2": {"on_each_member's_sign": {"agree": 13, "disagree": 0}, "on_each_pair's_order": {"agree": 65, "disagree": 2, "too_close_to_tell": 11}, "mean_difference": -11.0, "mean_absolute_difference_as_percent_of_the_mean_size": 10.0, "mean_absolute_difference_in_changes_between_members_as_percent_of_their_mean_size": 37.2}}}, {"quantity": "the temperature at which the crystal's vapour pressure is 133 Pa, in K", "methods_and_checks": ["Plane-wave PAW DFT in VASP 6.6.1, at 520 eV, without spin–orbit coupling. rev-vdW-DF2 relaxed the crystal, with its cell and in its starting symmetry unless a mode at Γ proved clearly unstable, and the free molecule. r²SCAN-D4, r²SCAN+rVV10 and, in all but the dearest crystals, PBE0-D4 are single points on those structures. The compound is taken to stay this crystal and to evaporate whole: melting, other crystal forms, the loss of a ligand and decomposition weren't calculated, so a value doesn't show that it can be sublimed. Every method shares rev-vdW-DF2's harmonic vibrations. The crystal has no thermal expansion or disorder, which overstates the entropy of sublimation and the pressure. The gas is ideal, with one conformer and any mirror image. Above its melting point the real pressure is the liquid's, which is lower. In a check against measurements, rev-vdW-DF2 met our marks for enthalpies and temperatures, but missed our mark for changes between like compounds. They're mostly halides, carbonyls, cyclopentadienyls and β-diketonates, with no amide or alkoxide. Some vibrations, single points and gases' shapes were redone after its first scores. On 69 measured crystals the enthalpy's mean error was 13% in rev-vdW-DF2, 13% in r²SCAN-D4, 19% in r²SCAN+rVV10 and 11% in PBE0-D4, with biases of +8%, +3%, +17% and +3%. Part of that is the measurements', as two of one compound differ by 13% on average, in the 39 that have several. In rev-vdW-DF2 the change between 92 like pairs was off by 14 kJ/mol (81% of its mean size), with the right sign in 40 of the 53 changes of 10 kJ/mol or more. On 29, the kelvins at which a measured pressure is reached were off by 8%, 12%, 8% and 12%, in that order of methods, and the pressures by a mean 1.0, 1.6, 1.0 and 1.7 powers of ten. For the 16 metal-organics, hypothetical packings included, log10 of the calculated pressure over the measured one averaged +1.2, +1.9, +0.1 and +2.4, and 9 M(acac)3's entropies of sublimation were 12 to 20% too high, which r²SCAN+rVV10's high enthalpies offset. Hypothetical packings were off by 24% in 25 enthalpies and 15% in 6 temperatures, in rev-vdW-DF2. The worst temperature, ZrBr4's, was off by -44%."], "members": [{"member": "Ir(C6H10)(C5H5) (C6H10 is C=C(C)C(=C)C; C5H5 is c1cc[cH-]c1) in P2_1/c, hypothetical, packed as its analogue in COD 4348384", "rev-vdW-DF2": 340.0, "r²SCAN-D4": 317.0, "r²SCAN+rVV10": 357.0, "PBE0-D4": 319.0}, {"member": "Ir(C6H8)(C5H4Me) (C6H8 is C1=CCCC=C1; C5H4Me is Cc1cc[cH-]c1) in P2_1/c, COD 7212915", "rev-vdW-DF2": 349.0, "r²SCAN-D4": 327.0, "r²SCAN+rVV10": 372.0, "PBE0-D4": 322.0}, {"member": "Ir(cod)(C5H5) (cod is C1CC=CCCC=C1; C5H5 is c1cc[cH-]c1) in P2_1/c, hypothetical, packed as its analogue in COD 4348386", "rev-vdW-DF2": 381.0, "r²SCAN-D4": 352.0, "r²SCAN+rVV10": 402.0, "PBE0-D4": 348.0}, {"member": "Ir(C5Me5)(cod) (C5Me5 is Cc1c(C)c(C)[c-](C)c1C; cod is C1CC=CCCC=C1) in P2_1/c, hypothetical, packed as its analogue in COD 7107159", "note": "Free Ir(C5Me5)(cod) has 1 mode under 15 cm⁻¹ in size. Unless it's only a group's turning, such a mode swings too far in the harmonic model, and each may overstate the pressure two to four times.", "rev-vdW-DF2": 392.0, "r²SCAN-D4": 355.0, "r²SCAN+rVV10": 411.0, "PBE0-D4": 339.0}], "agreement": {"margin": 5.0, "all methods": {"on_each_member's_sign": {"agree": 4, "disagree": 0}, "on_each_pair's_order": {"agree": 4, "disagree": 1, "too_close_to_tell": 1}}, "r²SCAN-D4 against rev-vdW-DF2": {"on_each_member's_sign": {"agree": 4, "disagree": 0}, "on_each_pair's_order": {"agree": 5, "disagree": 0, "too_close_to_tell": 1}, "mean_difference": -27.8, "mean_absolute_difference_as_percent_of_the_mean_size": 7.6, "mean_absolute_difference_in_changes_between_members_as_percent_of_their_mean_size": 27.1}, "r²SCAN+rVV10 against rev-vdW-DF2": {"on_each_member's_sign": {"agree": 4, "disagree": 0}, "on_each_pair's_order": {"agree": 6, "disagree": 0}, "mean_difference": 20.0, "mean_absolute_difference_as_percent_of_the_mean_size": 5.5, "mean_absolute_difference_in_changes_between_members_as_percent_of_their_mean_size": 10.6}, "PBE0-D4 against rev-vdW-DF2": {"on_each_member's_sign": {"agree": 4, "disagree": 0}, "on_each_pair's_order": {"agree": 4, "disagree": 1, "too_close_to_tell": 1}, "mean_difference": -33.5, "mean_absolute_difference_as_percent_of_the_mean_size": 9.2, "mean_absolute_difference_in_changes_between_members_as_percent_of_their_mean_size": 54.3}}}]}